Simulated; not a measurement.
{"formula": "LuRu2", "space_group": "P6_3/mmc", "property": "plasma frequency and Fermi velocity", "method": {"name": "r²SCAN", "program": "The DFT code and BoltzTraP2 26.3.1", "known_error": "In our tests on 28 metals, its plasma frequencies missed the measured ones by 13% in the median and were mostly too high, most of all in the magnets Fe and FeSn, at 1.7 and 2.6 times the measured."}, "notes": ["BoltzTraP2 interpolated the bands from 105 irreducible k-points. The sums over the Fermi surface are at 300 K, without spin–orbit coupling. The plasma frequency is Drude's, unscreened. All electrons are taken to have one mean free path λ, which isn't calculated. Correlations that make electrons heavier are left out.", "These are the figures of the magnetic order that is given, and can change much with that order."], "caution": "The crystal's structure or ground state is in some doubt; see the notes after the results.", "structure": {"cell": {"a": 5.177, "c": 8.783}, "sites": [["Lu", "4f", "1/3", "2/3", 0.067], ["Ru", "2a", 0, 0, 0], ["Ru", "6h", 0.8284, 0.6568, 0.25]], "relaxed_in": "r²SCAN", "starting_structure": "a calculated one from the Materials Project"}, "values": {"plasma_frequency_eV": 3.88, "rms_fermi_velocity_1e5_m_per_s": 3.12, "resistivity_times_mean_free_path_1e-16_ohm_m2": 11.2, "lowest_plasma_frequency_eV": 3.5, "highest_plasma_frequency_eV": 4.55, "resistivity_times_mean_free_path_along_best_axis_1e-16_ohm_m2": 7.64, "resistivity_times_mean_free_path_along_worst_axis_1e-16_ohm_m2": 14.6, "spin_polarisation_of_current_percent": 0}, "ground_state": {"method": "r²SCAN", "program": "dft", "energy_above_hull_meV_per_atom": 0, "magnetic_order": "ferromagnetic", "kind_of_order_is_decided_in_this_method": false}, "notes_on_the_results": {"notes": ["The plasma frequency is 3.50 eV in the ab plane and 4.55 along c, with a root mean square of 3.88.", "The resistivity times λ is 14.6 × 10⁻¹⁶ Ω m² in the ab plane and 7.64 along c, with a harmonic mean of 11.2.", "The mean plasma frequency is 2.74 eV for the majority spin and 2.74 eV for the minority spin, which add in squares. In these sums the two spins have 0.42 and 0.58 states per eV and atom, with root-mean-square velocities of 3.40 and 2.90 × 10⁵ m/s. With one relaxation time, the current's spin polarisation is 0%.", "The remaining notes are on the crystal's structure and ground state.", "Learned potentials relaxed some other structures of this formula and put them higher, and DFT didn't calculate them, so one may still be lower.", "The magnetic order is undecided, since the lowest states are too close to rank with confidence. DFT often gives a metal weak moments that the real one lacks, so this one's may not be real."]}, "run_times": {"this_property": ["r²SCAN single point with band energies, 4 runs (12 atoms, 600 k-points, spin-polarised): from 29 s (bands at 48 k-points) to 48 s (bands at 160 k-points) on 16 vCPUs (AMD EPYC), summing to 2.6 min.", "BoltzTraP2, band interpolation and Boltzmann transport, 2 runs (12 atoms, 31 bands): 6 s (48 irreducible k-points) and 10 s (105 irreducible k-points) on 4 vCPUs (AMD EPYC).", "Together these used 43 vCPU-minutes."]}}